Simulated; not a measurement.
{"formula": "Sc6AlSn", "space_group": "P4/mmm", "property": "relaxed structure and formation energy", "method": {"name": "r²SCAN", "program": "dft", "known_error": "On alloys and other crystals with few anions or none in our tests, it missed measured formation enthalpies by 0.05 eV per atom and volumes by 1.5% on average. Its competing phases and elements may have used any of our builds. Put on one zero, their energies agreed within 0.13 meV per atom in nine of ten, but about one magnetic run in fifty ended in another state."}, "notes": ["A learned potential took the relaxation's first steps, and DFT finished it. No distortion of lower symmetry was looked for, except any that an order of spins or orbitals brings, so the crystal may be unstable against one.", "The values with spin–orbit coupling rest on a further run, with no atom moved and the spins started along c. All the others leave it out.", "The hull is built from a list of measured and predicted phases of these elements, in the same method. Most of those were relaxed by a learned potential and then loosely by DFT, which in a few left the potential's cell as it was.", "In our tests the cohesive energies of 22 transition metals missed by 0.4 eV per atom on average, and a compound carries its elements' errors in proportion.", "The states at the Fermi level are averaged over about 0.1 eV.", "A label such as Sc1 counts that element's sites, in the structure's order.", "The formation energy is relative to hcp Sc (ferromagnetic in r²SCAN, unlike the real metal; the moments lower that metal by about 40 meV per Sc atom), fcc Al and grey Sn.", "Our list of phases has no other structure of this formula, so none was compared.", "r²SCAN puts grey tin, the reference for Sn, about 0.1 eV per atom too far below white tin, the metal (against the real difference in Mehl et al., arXiv:2010.07168). So a metal's formation energy can be about 0.1 eV too high for each Sn atom, as our fit to measured intermetallics also finds, with a wide scatter. That changes its energy above the hull only where elemental Sn is a competing phase.", "r²SCAN can give a metal moments that are too large, or that the real one lacks, and can choose the wrong order."], "structure": {"cell": {"a": 4.477, "c": 8.977}, "sites": [["Sc", "1a", 0, 0, 0], ["Sc", "1b", 0, 0, 0.5], ["Sc", "4i", 0, 0.5, 0.2447], ["Al", "1c", 0.5, 0.5, 0], ["Sn", "1d", 0.5, 0.5, 0.5]], "relaxed_in": "r²SCAN", "before_relaxation": {"source": "a calculated one from the Alexandria database", "space_group": "P4/mmm", "cell": {"a": 4.466, "c": 8.928}, "sites": [["Sc", "1a", 0, 0, 0], ["Sc", "1b", 0, 0, 0.5], ["Sc", "4i", 0, 0.5, 0.244], ["Al", "1c", 0.5, 0.5, 0], ["Sn", "1d", 0.5, 0.5, 0.5]]}}, "values": {"formation_energy_eV_per_atom": -0.377, "energy_above_hull_meV_per_atom": 25, "cohesive_energy_eV_per_atom": 4.25, "band_gap_eV": 0.0, "states_at_fermi_level_per_eV_per_atom": 0.81, "unenhanced_sommerfeld_coefficient_mJ_per_K2_per_mol_of_atoms": 1.92, "density_g_per_cm3": 3.83, "volume_Å3_per_atom": 22.49, "magnetic_order": "ferromagnetic", "kind_of_order_is_decided_in_this_method": true, "net_moment_μB_per_formula_unit": 4.42, "formation_energy_with_spin_orbit_eV_per_atom": -0.378, "band_gap_with_spin_orbit_eV": 0.0, "states_at_fermi_level_with_spin_orbit_per_eV_per_atom": 0.81, "dimensions_of_bonding": 3, "is_polar": false, "nearest_neighbours_Å": {"Sc–Al": 3.14, "Sc–Sc": 3.14, "Sc–Sn": 3.17}, "neighbours": {"Sc1": "8 Sc at 3.14 Å and 4 Al at 3.17 Å [cuboctahedron]", "Sc2": "4 Sn at 3.17 Å and 8 Sc at 3.20 Å [cuboctahedron]", "Sc3": "8 Sc (2 at 3.14, 4 at 3.17 and 2 at 3.20 Å), 2 Al at 3.14 Å and 2 Sn at 3.20 Å [cuboctahedron]", "Al": "12 Sc (8 at 3.14 and 4 at 3.17 Å) [cuboctahedron]", "Sn": "12 Sc (4 at 3.17 and 8 at 3.20 Å) [cuboctahedron]"}, "lowest_mixture_of_other_formulas": [{"formula": "Sc3Al", "space_group": "P6_3/mmc", "share_of_atoms": 0.5, "formation_energy_eV_per_atom": -0.295, "structure_is_from": "the Materials Project"}, {"formula": "Sc3Sn", "space_group": "P6_3/mmc", "share_of_atoms": 0.5, "formation_energy_eV_per_atom": -0.509, "structure_is_from": "the Materials Project"}], "energy_above_that_mixture_meV_per_atom": 25}, "run_times": {"relaxation_and_ground_state": ["The learned potential PET-MAD, first guess at the structure, which DFT may not use (8 atoms): 12 s on 4 vCPUs (AMD EPYC).", "r²SCAN single point, 14 runs (8 atoms): from 10 s (75 k-points, spin-polarised) to 37 s (192 k-points, spin-polarised, light settings) on 4 vCPUs, summing to 4.8 min.", "r²SCAN single point, 6 runs (16 atoms, spin-polarised, light settings): from 17 s (96 k-points) to 26 s (100 k-points) on 16 vCPUs (AMD EPYC), summing to 2.2 min.", "r²SCAN relaxation (8 atoms, 216 k-points, spin-polarised, 4 steps): 10 s on 16 vCPUs (AMD EPYC).", "r²SCAN relaxation (8 atoms, 216 k-points, 4 steps): 38 s on 4 vCPUs (Intel Xeon).", "r²SCAN single point with band energies (8 atoms, 486 k-points, bands at 126 k-points, spin-polarised): 16 s on 16 vCPUs (AMD EPYC).", "r²SCAN single point with density of states (8 atoms, 128 k-points, 1,024-point k-mesh for the density of states, spin-polarised): 10 s on 16 vCPUs (AMD EPYC).", "r²SCAN+SOC single point with density of states (8 atoms, 128 k-points, 1,024-point k-mesh for the density of states): 23 s on 16 vCPUs (AMD EPYC).", "Together these used 74 vCPU-minutes."]}}